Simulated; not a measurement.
{"formula": "Sr2InMoO6", "space_group": "P2_1/c", "property": "refractive index and optical absorption", "method": {"name": "r²SCAN+U by independent particles, moved to HSE06's gap, without excitons, local fields, phonons or spin–orbit coupling", "program": "dft", "known_error": "We have no test on magnets, and in our tests on 54 other crystals with direct gaps over 1.2 eV, it missed the refractive index measured below the gap by 3% on average."}, "notes": ["Those differ slightly, which adds to the error of any difference between the runs, and can by itself fail a check.", "In a magnet one shift for all transitions is crude, and those within an ion's own shell, which colour many such crystals, are missing.", "Spin–orbit coupling, which is left out, may change the gap and this spectrum.", "The onsets share the error of HSE06's gap. In our one test on a magnet of a 4d or 5d metal HSE06's gap was about 2 eV wider than the measured one, and in 44 magnetic insulators of 3d metals it missed by 0.7 eV on average.", "The remaining notes are on the crystal's structure and ground state.", "The gap in r²SCAN+U may be too narrow, but a U on Mo or W can also open a gap in a crystal that is really a metal.", "r²SCAN+U can choose the wrong magnetic order, or give one to a crystal that really has none.", "A U can give moments to a compound with one d electron that really has none, as it does the metal SrVO₃, and VO₂, whose ions really pair."], "caution": "Some of these results are doubtful; see the notes after them.", "structure": {"cell": {"a": 5.694, "b": 5.74, "c": 9.883, "beta": 124.66}, "sites": [["Sr", "4e", 0.2557, 0.0318, 0.7513], ["In", "2a", 0, 0, 0], ["Mo", "2d", 0.5, 0, 0.5], ["O", "4e", 0.189, 0.0196, 0.2585], ["O", "4e", 0.2663, 0.6988, 0.0321], ["O", "4e", 0.3343, 0.2213, 0.0402]], "relaxed_in": "r²SCAN+U (U = 2.7 eV on Mo)", "starting_structure": "a calculated one from the Alexandria database"}, "values": {"refractive_index_at_long_wavelengths": 2.16, "electronic_permittivity": 4.66, "refractive_index_at_589_nm": 2.35, "refractive_index_at_589_nm_by_polarisation": {"nearly perpendicular to the bc plane": 2.34, "along b": 2.35, "at 5° from c": 2.37}, "birefringence_at_long_wavelengths": 0.052, "birefringence_at_589_nm": 0.03, "abbe_number": null, "onset_of_direct_absorption_at_1_per_μm_eV": 1.93, "onset_above_band_gap_eV": 0.26, "onset_of_direct_absorption_at_10_per_μm_eV": 3.94, "direct_absorption_at_589_nm_per_μm": 4.8, "efficiency_of_an_ideal_solar_cell_0.5_μm_thick_by_direct_absorption_percent": 12.8}, "ground_state": {"method": "r²SCAN+U", "program": "dft", "energy_above_hull_meV_per_atom": 8, "magnetic_order": "ferromagnetic"}, "notes_on_the_results": {"notes": ["Every transition is moved up by 0.49 eV, which makes the least direct gap 1.67 eV, as in HSE06. That is also its band gap.", "The transition across r²SCAN+U's least direct gap, at Γ, is forbidden or nearly so: its Kane energy 2|p|²/m is under 0.01 eV. The first transition at that point whose mean Kane energy is 1 eV or more lies 2.55 eV higher.", "The polarisations' onsets lie close together: their spread, from where one reaches 1 per μm to where all do, is 0.03 eV.", "Up to 9 eV, the mean ε₂, smoothed, has peaks of 0.85 at 2.2 eV, 4.4 at 4.9 eV and 4.2 at 6.5 eV.", "Light of 589 nm lies above the direct gap, so the index there is the real part of a complex one, which we haven't tested and which can change fast with the wavelength. The mean index doesn't rise from 656 nm to 486, where it is 2.32 and 2.18, so it has no Abbe number.", "Sunlight (AM1.5G) offers 23.6 mA/cm² above the band gap of 1.66 eV, of which a film 500 nm thick on a mirror, with no reflection at its front, absorbs 10.4. With only the radiative loss of a perfect absorber with that gap, a film's efficiency would be 12.8%.", "HSE06 can hold up moments and open a false gap in a compound of a 4d or 5d metal that is really a metal, as many ruthenates and molybdates are."]}, "run_times": {"this_property": ["HSE06 single point with band energies (20 atoms, 36 k-points, bands at 7 k-points, spin-polarised): 90 s on 16 vCPUs (AMD EPYC).", "PBEsol+U single point, 2 runs (20 atoms, 12 k-points, spin-polarised): 9 to 11 s each on 4 vCPUs (AMD EPYC).", "PBEsol+U search for the lowest filling of the orbitals (20 atoms, 12 k-points, spin-polarised, light settings): 2.1 min on 4 vCPUs (AMD EPYC).", "HSE06 single point with band energies (20 atoms, 36 k-points, bands at 7 k-points, spin-polarised): 5.3 min on 16 vCPUs (AMD EPYC).", "r²SCAN+U single point with independent-particle optics, 2 runs (20 atoms, 192 k-points, spin-polarised): 72 s (1 k-point for the optics, 56 empty bands) and 22 min (89 empty bands) on 16 vCPUs (AMD EPYC).", "Together these used 8.1 vCPU-hours."]}}